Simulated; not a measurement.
{"formula": "LaVO4", "space_group": "I4_1/amd", "property": "core-level binding energy in X-ray photoemission", "of": {"line": "V 2p3/2"}, "method": {"name": "HSE06 without the valence electrons' spin–orbit coupling, with a core electron taken out of one atom in a supercell of 48 atoms, and the valence electrons relaxed (ΔSCF)", "program": "dft", "known_error": "In our tests without moments, this calculation in HSE06 put 15 measured lines of elements past Ti too low by 0.4 to 2.8 eV, so only differences between one element's crystals should be set against measurements."}, "notes": ["The hole leaves the supercell charged. The DFT code adds 0.59 eV for its periodic images, with the electrons' permittivity of 3.6 to 4.5 that it gives in r²SCAN.", "Counted from the valence band's top, an energy tells as much of that top as of the atom's charge, and a spectrum that is counted from the Fermi level would lie higher.", "The energies are the calculation's own, with no measured line to set their scale. In the supercell, the DFT code's search for a lower state of the electrons was off. Satellites, vibrations and surfaces are left out.", "The remaining notes are on the crystal's structure and ground state.", "In our tests on thirteen oxides of pentavalent V, the gap in r²SCAN was from 13% narrower than the measured one to 30% wider, and more often wider."], "values": {"binding_energy_from_the_valence_band_top_eV": 513.87, "counted_from": "the valence band's top"}, "structure": {"origin_choice": 2, "cell": {"a": 7.468, "c": 6.543}, "sites": [["La", "4a", 0, 0.75, 0.125], ["V", "4b", 0, 0.25, 0.375], ["O", "16h", 0, 0.0731, 0.2088]], "relaxed_in": "r²SCAN", "starting_structure": "a calculated one from the Materials Project"}, "ground_state": {"method": "r²SCAN", "program": "dft", "energy_above_hull_meV_per_atom": 0, "magnetic_order": "none"}, "notes_on_the_results": {"notes": ["The same calculation in plain r²SCAN gives 516.97 eV. Part of that difference is the core's own, and alike in all of the element's crystals."]}, "run_times": {"this_property": ["HSE06 single point (12 atoms, 32 k-points): 12 s on 16 vCPUs (AMD EPYC).", "r²SCAN DFPT permittivity and Born charges with their ground state (12 atoms, 45 k-points, 45-point k-mesh for the density and further k-points of its own for the field's response): 10 s on 4 vCPUs (AMD EPYC).", "pydefect, image-charge correction: 1 s on 4 vCPUs (AMD EPYC).", "HSE06 ΔSCF core-level binding energy from a ground state and a spin-polarised core-hole run (48 atoms, 2×2×2 k-mesh): 24 min on 16 vCPUs (AMD EPYC).", "r²SCAN single point (12 atoms, 32 k-points): 4 s on 4 vCPUs (AMD EPYC).", "r²SCAN ΔSCF core-level binding energy from a ground state and a spin-polarised core-hole run (48 atoms, 2×2×2 k-mesh): 33 s on 16 vCPUs (AMD EPYC).", "Together these used 6.5 vCPU-hours."]}}